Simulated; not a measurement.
{"formula": "Ag2GaBS4", "space_group": "I-4", "property": "surface energy and band edges", "of": {"face": "(1 0 1)", "terminations": ["Ag, with S at 0.40 Å beneath it as cut", "S, with B at 0.35 Å beneath it as cut"]}, "method": {"name": "r²SCAN on a slab, with HSE06 for the band edges that are marked so", "program": "dft", "known_error": "In our tests on ten faces, ionisation energies were on average 0.4 eV off in HSE06 and 0.8 in r²SCAN, and up to 1.1 and 1.7 too low (MgO), and seven faces' affinities 0.3 and 0.4 eV off on average, and up to 0.9 and 1.2; the surface energy is untested."}, "notes": ["The cut breaks 9.7 Ag–S (2.52 to 2.60 Å) and 3.2 B–S (1.94 Å) bonds per nm², for the two new faces together.", "The slab's two sides differ, so its energy and stress are their means, and any pair of numbers is in the order of the terminations.", "The slab is bare and stoichiometric. A learned potential (PET-OMat) chose its cut and starting positions, from which r²SCAN relaxed it, with its middle held. A reconstruction may have been missed.", "The remaining notes are on the crystal's structure and ground state.", "r²SCAN puts Cu's and Ag's filled d levels too high, so such a compound's gap is typically 0.6 to 1.1 eV too narrow, and can close."], "values": {"mean_surface_energy_J_per_m2": 0.36, "ionisation_energy_eV": [5.53, 6.13], "electron_affinity_eV": [3.42, 4.02], "ionisation_energy_hse06_eV": [5.96, 6.6], "electron_affinity_hse06_eV": [3.14, 3.78], "mean_tensile_surface_stress_averaged_over_directions_N_per_m": 0.3, "outer_atoms_move_out_from_slab_middle_A": [{"Ag": -0.57}, {"S": -0.25}]}, "structure": {"cell": {"a": 5.611, "c": 9.543}, "sites": [["Ag", "2a", 0, 0, 0], ["Ag", "2c", 0, 0.5, 0.25], ["Ga", "2b", 0, 0, 0.5], ["B", "2d", 0, 0.5, 0.75], ["S", "8g", 0.1853, 0.2802, 0.637]], "relaxed_in": "r²SCAN", "starting_structure": "a calculated one from the Alexandria database", "slab": {"atoms": 40, "thickness_A": 24.2, "surface_cell": {"a": 5.61, "b": 6.21, "gamma": 116.9}}}, "ground_state": {"method": "r²SCAN", "program": "dft", "energy_above_hull_meV_per_atom": 20, "magnetic_order": "none"}, "run_times": {"this_property": ["The learned potential PET-OMat, first guess at the structure, which DFT may not use (8 atoms): 8 s on 4 vCPUs (AMD EPYC).", "The learned potential PET-OMat, screening and relaxations of candidate slabs, 3 runs (at most 128 atoms): from 1.7 min (1 face) to 8.5 min (13 faces) on 16 vCPUs (AMD EPYC), summing to 12 min.", "r²SCAN single point, 12 runs: from 13 s (24 atoms, 16 k-points, cell with vacuum) to 9.7 min (144 atoms, 20 k-points, cell with vacuum) on 16 vCPUs (AMD EPYC), summing to 19 min.", "r²SCAN single point, 7 runs: from 11 s (8 atoms, 112 k-points) to 58 s (24 atoms, 16 k-points, cell with vacuum) on 4 vCPUs, summing to 2.5 min.", "r²SCAN relaxation in a fixed cell, 6 runs (cell with vacuum): from 11 s (24 atoms, 9 k-points, 5 steps) to 66 s (72 atoms, 6 k-points, 6 steps) on 16 vCPUs (AMD EPYC), summing to 3.1 min.", "r²SCAN single point with band energies, 3 runs (cell with vacuum): from 56 s (40 atoms, 16 k-points, bands at 29 k-points) to 2.3 min (72 atoms, 8 k-points, bands at 22 k-points) on 16 vCPUs (AMD EPYC), summing to 4.2 min.", "r²SCAN single point with band energies (8 atoms, 4×4×4 k-mesh, bands at 1 k-point): 7 s on 4 vCPUs (AMD EPYC).", "HSE06 single point with band energies (8 atoms, 4×4×4 k-mesh, bands at 1 k-point): 45 s on 16 vCPUs (Intel Xeon).", "HSE06 single point, 3 runs (cell with vacuum): from 2.6 min (24 atoms, 4 k-points) to 7.4 min (48 atoms, 3 k-points) on 16 vCPUs (AMD EPYC), summing to 15 min.", "Together these used 15 vCPU-hours.", "These runs were for 4 cuts of its faces together."]}}